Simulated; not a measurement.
{"formula": "Ba4PtRe2O12", "space_group": "C2/m", "property": "electric field gradients and quadrupole couplings", "method": {"name": "r²SCAN", "program": "dft", "known_error": "In our tests on 74 crystals, 83 quadrupole couplings of various elements lay typically 10% from the measured ones, and within 25% four times in five, though small ones can be far off."}, "notes": ["The gradients are for atoms at rest. Vzz is the tensor's principal value of largest size. A coupling is the size of eQVzz/h, for the isotope's tabulated quadrupole moment Q (Stone, IAEA, INDC(NDS)-0833, 2021). A site's number counts its element's sites in the structure's order. The gradients are calculated with harder PAW data than usual, which can change the gradients at elements other than Re by about a tenth.", "Spin–orbit coupling is left out, which can move the gradients at and beside Pt and Re. In our tests it moved some heavy elements' by next to nothing, and Bi's in Bi₂Se₃ by over half.", "The remaining notes are on the crystal's structure and ground state.", "With spin–orbit coupling a gap in r²SCAN is usually too narrow, so it needn't be nearer the real one than the gap without."], "caution": "Some of these results are doubtful; see the notes after them.", "structure": {"cell": {"a": 10.494, "b": 5.56, "c": 9.811, "beta": 102.49}, "sites": [["Ba", "4i", 0.1431, 0, 0.3984], ["Ba", "4i", 0.2542, 0, 0.8524], ["Pt", "2a", 0, 0, 0], ["Re", "4i", 0.4568, 0, 0.2648], ["O", "4i", 0.31, 0, 0.1254], ["O", "4i", 0.3723, 0, 0.6313], ["O", "8j", 0.0278, 0.2457, 0.1558], ["O", "8j", 0.1021, 0.2636, 0.6369]], "relaxed_in": "r²SCAN", "starting_structure": "a guess, made by putting other elements into another crystal's structure, and relaxing or resizing it with learned potentials"}, "values": {"sites": {"Ba1": {"Vzz_1e21_V_per_m2": 8.42, "asymmetry": 0.02, "isotope": "137Ba", "quadrupole_coupling_size_MHz": 48.1, "highest_NQR_line_MHz": 24.0}, "Ba2": {"Vzz_1e21_V_per_m2": 6.91, "asymmetry": 0.87, "isotope": "137Ba", "quadrupole_coupling_size_MHz": 39.4, "highest_NQR_line_MHz": 22.1}, "Pt": {"Vzz_1e21_V_per_m2": null}, "Re": {"Vzz_1e21_V_per_m2": -24.1, "asymmetry": 0.0, "Vzz_axis": "towards a neighbouring O", "isotope": "187Re", "quadrupole_coupling_size_MHz": 1130, "highest_NQR_line_MHz": 339}, "O1": {"Vzz_1e21_V_per_m2": -3.04, "asymmetry": 0.88, "isotope": "17O", "quadrupole_coupling_size_MHz": 1.88, "highest_NQR_line_MHz": 0.508}, "O2": {"Vzz_1e21_V_per_m2": -3.1, "asymmetry": 0.98, "isotope": "17O", "quadrupole_coupling_size_MHz": 1.92, "highest_NQR_line_MHz": 0.509}, "O3": {"Vzz_1e21_V_per_m2": 10.0, "asymmetry": 0.2, "isotope": "17O", "quadrupole_coupling_size_MHz": 6.21, "highest_NQR_line_MHz": 1.85}, "O4": {"Vzz_1e21_V_per_m2": -1.87, "asymmetry": 0.79, "isotope": "17O", "quadrupole_coupling_size_MHz": 1.16, "highest_NQR_line_MHz": 0.317}}}, "ground_state": {"method": "r²SCAN", "program": "dft", "energy_above_hull_meV_per_atom": 0, "magnetic_order": "none"}, "notes_on_the_results": {"notes": ["In 10²¹ V/m², Vzz comes out as +12.5 (asymmetry 0.43) at Pt. That isn't given as a value, since it's what is left of large parts that cancel, on which our codes have disagreed.", "By Löwdin's projections, Re's d orbitals hold 4.54 electrons, and dxy + dx²−y² − (dxz + dyz)/2 − dz² is +0.02, with z along the axis of Vzz. These counts move charge from anions to cations, so they compare only between sites with like neighbours, and to about 0.03 electron. A positive imbalance makes Vzz more positive, but uneven p orbitals, which aren't counted, often outweigh it.", "Where the asymmetry is near 1, Vzz's sign and axis say little.", "The remaining notes are on the crystal's structure and ground state.", "In our tests on compounds of Rh, Ir, Pd, Pt or Au with oxygen or a halogen, so narrow a gap in r²SCAN was typically 45 to 65% narrower than HSE06's, which may itself be too wide."]}, "run_times": {"this_property": ["r²SCAN single point with electric field gradients (19 atoms, 147 k-points, 800 eV cutoff): 18 s on 16 vCPUs (AMD EPYC).", "r²SCAN single point (19 atoms, 147 k-points): 32 s on 16 vCPUs (Intel Xeon).", "Together these used 13 vCPU-minutes."]}}